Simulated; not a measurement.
{"formula": "Be2SnSiAs4", "space_group": "I-4", "property": "electronic permittivity and Born charges", "method": {"name": "HSE06 perturbation theory, with the ions held, on the structure from r²SCAN", "program": "dft", "known_error": "In our tests of HSE06 on 19 crystals without moments, the electronic permittivity was typically 2% from the measured one, and at worst 35% too low."}, "notes": ["Those differ slightly, which adds to the error of any difference between the runs, and can by itself fail a check.", "The indices and the reflectance, at normal incidence, hold well below the gap and above the vibrations, and the polarisability is by Clausius and Mossotti's relation. A single permittivity is a mean over directions, and the single index and the reflectance follow from the mean electronic permittivity. The principal indices are listed lowest first, and the birefringence is their spread.", "Tensors have x along a and y in the plane of a and b, and a Born tensor is that of the atom at its site's listed position, with a row for each direction of the field. An element's sites are numbered in the structure's order.", "The structure's stability wasn't tested in HSE06.", "The values leave out spin–orbit coupling.", "The remaining notes are on the crystal's structure and ground state.", "With spin–orbit coupling a gap in r²SCAN is usually too narrow, so it needn't be nearer the real one than the gap without."], "caution": "Some of these results are doubtful; see the notes after them.", "structure": {"cell": {"a": 5.475, "c": 10.974}, "sites": [["Be", "2a", 0, 0, 0], ["Be", "2c", 0, 0.5, 0.25], ["Sn", "2b", 0, 0, 0.5], ["Si", "2d", 0, 0.5, 0.75], ["As", "8g", 0.2164, 0.23, 0.1322]], "relaxed_in": "r²SCAN", "starting_structure": "a calculated one from the Open Quantum Materials Database"}, "values": {"electronic_permittivity": 10.2, "refractive_index": 3.19, "principal_refractive_indices": [3.156, 3.207, 3.207], "birefringence": 0.051, "reflectance_below_the_gap": 0.273, "electronic_polarisability_Å3_per_formula_unit": 29.6, "electronic_permittivity_tensor": [[10.3, 0, 0], [0, 10.3, 0], [0, 0, 9.96]], "born_charges_e": [{"site": "Be1", "mean": 1.06, "tensor": [[0.9, 0.26, 0], [-0.26, 0.9, 0], [0, 0, 1.39]]}, {"site": "Be2", "mean": 1.22, "tensor": [[1.34, -0.41, 0], [0.41, 1.34, 0], [0, 0, 0.97]]}, {"site": "Sn", "mean": 2.14, "tensor": [[2.06, -0.23, 0], [0.23, 2.06, 0], [0, 0, 2.3]]}, {"site": "Si", "mean": 1.78, "tensor": [[1.74, 0.65, 0], [-0.65, 1.74, 0], [0, 0, 1.86]]}, {"site": "As", "mean": -1.55, "tensor": [[-1.4, 0.08, -0.05], [0.22, -1.62, -0.18], [-0.23, -0.38, -1.63]]}]}, "ground_state": {"method": "r²SCAN", "program": "dft", "energy_above_hull_meV_per_atom": 14, "magnetic_order": "none"}, "notes_on_the_results": {"notes": ["The field's k-mesh was a little too coarse. So HSE06's response is corrected by two thirds of the change that r²SCAN shows from that mesh to a converged one, since HSE06's electronic permittivity changed by about that share in our tests. Uncorrected, the mean electronic permittivity is 10.10.", "Where the gap without exact exchange is narrow or closed, as it is here, HSE06's electronic permittivity can be far off.", "The remaining notes are on the crystal's structure and ground state.", "At its size, the gap in r²SCAN is typically 20 to 40% too narrow, by our tests, and can be under half the real one."]}, "run_times": {"this_property": ["HSE06 single point (8 atoms, 4×4×4 k-mesh): 18 s on 16 vCPUs (AMD EPYC).", "HSE06 DFPT permittivity and Born charges with their ground state (8 atoms, 4×4×4 k-mesh): 5.5 min on 16 vCPUs (AMD EPYC).", "HSE06 DFPT permittivity and Born charges with their ground state (8 atoms, 245 k-points): 57 min on 32 vCPUs (AMD EPYC).", "r²SCAN DFPT permittivity and Born charges with their ground state (8 atoms, 4×4×4 k-mesh): 99 s on 4 vCPUs (AMD EPYC).", "r²SCAN DFPT permittivity and Born charges with their ground state (8 atoms, 245 k-points): 96 s on 16 vCPUs (AMD EPYC).", "r²SCAN DFPT permittivity and Born charges with their ground state (8 atoms, 128 k-points, 432-point k-mesh for the density and further k-points of its own for the field's response): 50 s on 16 vCPUs (AMD EPYC).", "Together these used 32 vCPU-hours."]}}